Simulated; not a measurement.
{"formula": "Ti2SnO6", "space_group": "P-31m", "property": "point defect", "of": {"defect": "interstitial Ti"}, "method": {"name": "DD-RSH-CAM supercell at one k-point, with the atoms held where r²SCAN left them after a search in PBEsol, and corrected for its size", "program": "Our DFT code for the hybrid's energies, with VASP 6.6.1 for the search and the defect's orbitals, our DFT code for the band gap and the permittivities, and pydefect 0.10.1 for the correction", "known_error": "This sort of defect wasn't checked systematically, but donors' levels deeper than 0.1 eV were 0.4 eV from measured ones on average, and anion vacancies' 0.2 eV. Those checks against measurement, and any on this hybrid's levels in the notes, took its energies from VASP, and weren't repeated with our DFT code's, which are used here."}, "notes": ["Charges from +4 to +2 were calculated, in a supercell of 72 atoms whose images lie 10.0 Å apart. There, at one mean-value k-point, away from Γ, VASP relaxed nine defect structures with PBEsol, and then, with r²SCAN, the best at each charge that the defect held. A relaxation stops, often at its first step in the second functional, once it is predicted to gain under 4 meV more in the first or 8 meV in the second, and that gain is counted. One that runs out of steps may have up to 50 meV left. The size correction (after Kumagai and Oba) uses a static permittivity of 18 to 58 by axis.", "Where Ti has a partly filled d or f shell, its levels are less sure, since its structures and spins come from semilocal functionals, and a hybrid too can misplace such a shell.", "Each charge's spin was chosen at a k-point that splits degenerate levels, and in PBEsol unless another came close there, so a higher one may be the true one. Only its likeliest places were calculated, so a lower one may have been missed. Only the nearest neighbours are listed, so longer bonds may be left out.", "The remaining notes are on the crystal's structure and ground state.", "The gap in r²SCAN is typically 20 to 30% too narrow, by our tests."], "caution": "Some of these results are doubtful; see the notes after them.", "structure": {"cell": {"a": 5.012, "c": 4.449}, "sites": [["Ti", "2c", "1/3", "2/3", 0], ["Sn", "1b", 0, 0, 0.5], ["O", "6k", 0.3435, 0, 0.2356]], "relaxed_in": "r²SCAN", "starting_structure": "a calculated one from the Alexandria database"}, "values": {"host_band_gap_eV": 4.37, "stable_charges": null, "transition_levels": [{"charges": "+4/+3", "above_valence_band_eV": 3.89, "below_conduction_band_eV": 0.48}, {"charges": "+3/+2", "above_valence_band_eV": null, "below_conduction_band_eV": null}, {"charges": "+2/+1", "above_valence_band_eV": null, "below_conduction_band_eV": null}, {"charges": "+1/0", "above_valence_band_eV": null, "below_conduction_band_eV": null}]}, "ground_state": {"method": "r²SCAN", "program": "our DFT code", "energy_above_hull_meV_per_atom": 45, "magnetic_order": "none"}, "notes_on_the_results": {"notes": ["VASP then ran DD-RSH-CAM on four of the defect's structures and on the perfect cell, with the atoms held. Those are the states that were stable in r²SCAN or might become so, with any other spin that lay lowest in PBEsol but that neither of the two could hold, and the hybrid hasn't tested any other charge. The valence-band top is the perfect cell's highest level, moved by r²SCAN's step from its k-point to the true top, and the gap of 4.4 eV is DD-RSH-CAM's by our DFT code. These values leave out spin–orbit coupling, which hardly changes the ground state's gap. DD-RSH-CAM's share of exact exchange falls from 100% at short range to 18% at long range, which is the inverse of the crystal's electronic permittivity, and is half way between at 0.3 Å. Where a band edge is made of d levels whose shell isn't full, DD-RSH-CAM's gap can be far too wide: by 1 to 3 eV in the monoxides from MnO to NiO (Liu et al., 2020, J. Phys.: Condens. Matter 32, 015502). In our tests it is 0.7 eV too wide in TiO₂, whose shell is empty, and in LiCoO₂, whose cobalt has no moment, it is 6.5 eV where HSE06 gives 4.2. Our DFT code then ran each of VASP's DD-RSH-CAM supercells again, with its own PAW files, starting from VASP's spins, and sought no other spin. The hybrid's energies and forces, the potentials for its size corrections and the perfect cell's levels are all our DFT code's. VASP's runs give only the shapes and heights of the defect's orbitals, which decide whether a state counts, and the atoms' shares of the spin.", "As the Fermi level rises through the gap, the defect's charge seems to go from +4 to +3, then +2, then +1, then 0. (+4/+3) lies 3.89 eV above the valence-band top and 0.48 eV below the conduction-band bottom. (+3/+2) isn't settled: at a charge of +2, a further electron may well be held like the one before it, but this method can't show by how much. (+2/+1) isn't settled: at a charge of +2, a further electron may well be held like the one before it, but this method can't show by how much. (+1/0) isn't settled: at a charge of +1, a further electron may well be held like the one before it, but this method can't show by how much. It isn't known whether the defect can turn negative.", "Counting from the valence-band top, the study from r²SCAN's energies, in HSE06's gap of 3.5 eV, has (+4/+3) at 3.29 eV; (+3/+2) not settled; (+2/+1) not settled; (+1/0) not settled. That puts (+4/+3) 0.19 eV below HSE06's conduction-band bottom. That study's energy at a charge of +3 isn't plain r²SCAN's, whose self-interaction tends to spread a carrier. The trapped electron's energy is taken from its orbital, as calculated in the same structure without that carrier. Not all of that study's levels are settled. That study's figures are by VASP.", "At a charge of +4, it has 6 O at 1.84 to 2.14 Å, and one Ti atom has moved 1.9 Å away from it. At a charge of +3, with one unpaired electron and 85% of the atoms' spin on one Ti, it has 6 O at 1.84 to 2.14 Å, and one Ti atom has moved 1.9 Å away from it.", "At a charge of +3, DD-RSH-CAM leaves a force of 1.2 eV/Å, net of any in the perfect cell, on an atom, so that state might gain up to some tenths of an eV by relaxing.", "These further numbers aren't settled. By DD-RSH-CAM's own states, at +4, +3 and +2, (+3/+2) lies 0.66 eV inside the conduction band."]}, "run_times": {"this_property": ["Our DFT code, r²SCAN DFPT permittivity and Born charges with their ground state (9 atoms, 150 k-points, further k-points of its own for the field's response): 13 s on 4 vCPUs (Intel Xeon 6975P-C).", "Our DFT code, RPA@r²SCAN dielectric matrix at one q-point with its ground state (9 atoms, 2×2×2 k-mesh, 869 empty bands, 150 eV screening cutoff): 7 s on 4 vCPUs (AMD EPYC).", "Our DFT code, DD-RSH-CAM single point (9 atoms, 5×5×5 k-mesh): 17 s on 16 vCPUs (Intel Xeon).", "Our DFT code, DD-RSH-CAM's screened stand-in single point with band energies (9 atoms, 5×5×5 k-mesh, bands at 5 k-points): 53 s on 16 vCPUs (Intel Xeon).", "Our DFT code, r²SCAN single point (9 atoms, 5×5×5 k-mesh): 5 s on 4 vCPUs (Intel Xeon 6975P-C).", "Our DFT code, HSE06 single point with band energies (9 atoms, 5×5×5 k-mesh, bands at 5 k-points): 22 s on 16 vCPUs (AMD EPYC).", "Our DFT code, r²SCAN single point with band energies (9 atoms, 252 k-points, bands at 4 k-points): 5 s on 4 vCPUs (Intel Xeon 6975P-C).", "Our DFT code, r²SCAN DFPT Γ-point phonons, permittivity and Born charges with their ground state (9 atoms, 150 k-points, further k-points of its own for the field's response): 42 s on 4 vCPUs (Intel Xeon 6975P-C).", "pydefect, finite-size charge corrections, 28 runs: 2 to 6 s each on 4 vCPUs, summing to 75 s.", "Our DFT code, DD-RSH-CAM single point of a supercell, 5 runs (1 k-point): from 1.7 min (73 atoms) to 10 min (73 atoms, spin-polarised) on 4 vCPUs (Intel Xeon), summing to 25 min.", "Its runs, timed or not, include those on the perfect crystal, and the semilocal search for the defect's structures."]}}